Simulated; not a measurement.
{"formula": "La5Zn2Al", "space_group": "I4/mcm", "property": "magnetic moments under pressure", "method": {"name": "r²SCAN, from cells of slightly less and more volume with the shape and atoms relaxed, at 0 K", "program": "dft", "known_error": "In our tests of r²SCAN on three strongly magnetic metals, the net moment's fall with pressure was within 12% of the measured one in two of them, but three times too small in YFe₂, and in 29 crystals whose d ln m/d ln V was 1 or more, another meta-GGA found no magnetic order in half, and typically differed by a factor of two in the rest."}, "caution": "The crystal's structure or ground state is in some doubt; see the notes after the results.", "structure": {"cell": {"a": 8.607, "c": 12.844}, "sites": [["La", "4c", 0, 0, 0], ["La", "16l", 0.1602, 0.6602, 0.1497], ["Zn", "8h", 0.3651, 0.8651, 0], ["Al", "4a", 0, 0, 0.25]], "relaxed_in": "r²SCAN", "starting_structure": "a calculated one from the Alexandria database"}, "values": {"log_moment_slope_with_log_volume": 11.9, "hydrostatic_bulk_modulus_GPa": 32.9}, "ground_state": {"method": "r²SCAN", "program": "dft", "energy_above_hull_meV_per_atom": 33, "magnetic_order": "ferromagnetic"}, "notes_on_the_results": {"notes": ["With 2% less and more volume (steps of 0.02 in ln V), and the shape and atoms relaxed, in the same magnetic order, the pressure changes by +0.67 and −0.65 GPa, which is a bulk modulus of 32.9 GPa. Each 1% of volume changes a by 0.28% and c by 0.43%.", "The integral of the spin density's size, which is 0.16 μB per atom, changes by −25.68% when squeezed and by +21.97% when stretched, so d ln m/d ln V is 11.91. The net moment changes by −0.208 and +0.188 μB per formula unit.", "The remaining notes are on the crystal's structure and ground state.", "DFT often gives a metal weak moments that the real one lacks, so this one's may not be real."]}, "run_times": {"this_property": ["r²SCAN relaxation in a fixed cell, 5 runs (16 atoms, 200 k-points, spin-polarised): from 45 s (1 step) to 2.6 min (4 steps) on 16 vCPUs, summing to 8.3 min."]}}